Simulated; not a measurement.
{"material": "amorphous Er₂Si₂O₇ on GaN", "family": "amorphous insulators on GaN and silicon carbide", "design": {"channel": "GaN", "host": "Er", "guest": "Si", "share": 0.5, "nitrogen": 0}, "what": "band alignment of amorphous Er₂Si₂O₇ on GaN(0001)", "method": "The line-up is the mean of 10 stacks in r²SCAN, and the insulator's edges are the median of 6 vibrating cells in dielectric-dependent PBE0. All were quenched with the learned potential PET-MAD. The channel's edges are HSE06's, with spin–orbit coupling. The code is our DFT code, but for the channel's lattice and spin–orbit shift and the permittivity, which are VASP's. The interfaces are abrupt, with no interlayer. A stack has a gap if r²SCAN gives it over 0.3 eV at its one k-point. The others are averaged in, and the barriers are unsound if they are the majority. The optical permittivity is from r²SCAN in VASP.", "check_against_measurements": {"summary": "Barriers for holes were compared with 18 photoemission values from three groups, mostly of simple oxides on GaN. A change of insulator within one group's values was 0.63 eV off, against 1.03 eV for predicting no change, but among the metal oxides alone it was hardly better than predicting no change. Barriers for electrons failed the same check (1.6 eV off, no better than no change), and oxynitrides, the interface's own dipole and the other properties are unchecked.", "properties": {"barrier for holes": {"bar": "missed, with an error in a change of 0.63 eV, where 0.5 was allowed and predicting no change gives 1.03", "least_change_taken_as_resolved": "0.65 eV"}}, "failed": {"barrier for electrons": "an error in a change of 1.63 eV, against a bar of 0.50 and 1.60 for predicting no change"}}, "known_limit": "Against 12 measured cases on GaN and SiC, ten of this method's conduction edges were within about 0.8 eV, as often high as low. MgO's was about 3 eV too low, and that of an oxide of Al and Ti 1.5 eV too high. So a change in the barrier for electrons between insulators was no better than predicting none. Where our DFT code holds a lanthanide's 4f shell in the core, it uses pslibrary's PAW files with an added f projector. That projector was set by agreement with VASP, so a repeat in VASP isn't wholly independent.", "caveats": ["The learned potential treated Er as Y. DFT has Er with its 4f shell in the core, so the edges leave out any 4f levels.", "By our own rule, a cell is partly crystallised if its cations' strongest Bragg peak is over half a perfect crystal's. Glassy ones have 0.15 to 0.4 of it, and some lie between.", "The hybrid's gaps of these glasses can miss those of real films by about 2 eV either way. Silica's is 9.9 eV against a measured 8.9 (Afanas'ev and Stesmans, 2000), and MgO's barriers on GaN are 2.3 eV for holes and 0.1 for electrons, against a measured 1.2 and 2.8 (Supardan and colleagues, 2019)."], "against_photoemission": "This very pair wasn't compared. In the check's SiO₂ on GaN, the barrier for holes is within 0.1 eV of the median of 2 series of measurements (whose values span 1.2 eV). This design may miss by another amount.", "percent_of_stacks_with_a_gap": 100.0, "channel_gap_ev": 3.154, "values": {"electron_barrier_ev": 2.712, "hole_barrier_ev": 1.436, "insulator_gap_ev": 7.301, "density_g_cm3": 5.603, "optical_permittivity": 2.961}, "standard_errors_of_sampling": {"electron_barrier_ev": 0.087, "hole_barrier_ev": 0.1, "insulator_gap_ev": 0.055, "density_g_cm3": 0.037, "optical_permittivity": 0.014}, "partly_crystallised_but_counted_with_the_rest": {"stacks": "0 of 10", "cells_of_the_glass": "0 of 6"}, "definitions": "The barrier for holes is the channel's valence edge less the insulator's, and that for electrons is the insulator's conduction edge less the channel's. By our own rule, the glass's valence edge passes over one filled level for every 20 anions, which in oxides usually puts it 0.2 to 0.7 eV under the highest, and with nitrogen can put it further. Its conduction edge passes over up to as many empty levels that are spread over fewer than ten atoms.", "run_times": ["r²SCAN and HSE06 on the channel's crystal in our DFT code (4 atoms): 11 s on 16 vCPUs (Intel Xeon).", "melt, quench and vibrations of the glass with PET-MAD, 6 runs (110 atoms): 1,765 to 1,879 s each on 4 vCPUs (AMD EPYC).", "r²SCAN relaxation of the glass in our DFT code, 6 runs (110 atoms): 159 to 420 s each on 16 vCPUs (AMD EPYC, Intel Xeon).", "levels of the glass in our DFT code, once with HSE06 and twice with dielectric-dependent PBE0, 6 runs (110 atoms): 327 to 532 s each on 16 vCPUs (AMD EPYC, Intel Xeon).", "melt and quench of the insulator on the channel with PET-MAD, 10 runs (287 atoms): 1,208 to 2,146 s each on 16 vCPUs (AMD EPYC, Intel Xeon).", "r²SCAN relaxation of the stack in our DFT code, 10 runs (377 atoms): 475 to 1,125 s each on 16 vCPUs (AMD EPYC, Intel Xeon)."]}